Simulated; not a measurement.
{"formula": "AgNO3", "space_group": "R3m", "property": "electric field gradients and quadrupole couplings", "method": {"name": "r²SCAN", "program": "dft", "known_error": "In our tests on 74 crystals, 83 quadrupole couplings of various elements lay typically 10% from the measured ones, and within 25% four times in five, though small ones can be far off."}, "notes": ["The gradients are for atoms at rest. Vzz is the tensor's principal value of largest size. A coupling is the size of eQVzz/h, for the isotope's tabulated quadrupole moment Q (Stone, IAEA, INDC(NDS)-0833, 2021).", "The remaining notes are on the crystal's structure and ground state.", "A real form can lie above another if it is made at high pressure or temperature. DFT can also misrank two forms, as r²SCAN puts rutile above anatase, and hcp Co above bcc.", "r²SCAN puts Cu's and Ag's filled d levels too high, so such a compound's gap is typically 0.8 to 1.5 eV too narrow, and can close."], "values": {"sites": {"Ag": {"Vzz_1e21_V_per_m2": 6.39, "asymmetry": 0.0}, "N": {"Vzz_1e21_V_per_m2": -0.8, "asymmetry": 0.0, "Vzz_axis": "along c", "isotope": "14N", "quadrupole_coupling_size_MHz": 0.394, "highest_NQR_line_MHz": 0.296}, "O": {"Vzz_1e21_V_per_m2": 21.3, "asymmetry": 0.78, "isotope": "17O", "quadrupole_coupling_size_MHz": 13.2, "highest_NQR_line_MHz": 3.61}}}, "structure": {"cell": {"a": 5.087, "c": 8.172}, "sites": [["Ag", "3a", 0, 0, 0], ["N", "3a", 0, 0, 0.4203], ["O", "9b", 0.1423, 0.8577, 0.4179]], "relaxed_in": "r²SCAN", "starting_structure": "a calculated one from the Materials Project"}, "ground_state": {"method": "r²SCAN", "program": "dft", "energy_above_hull_meV_per_atom": 24, "magnetic_order": "none"}, "notes_on_the_results": {"notes": ["By Löwdin's projections, N's p orbital along the axis of Vzz holds 1.16 electrons, and the two across it 0.98 each on average. These counts move charge from anions to cations, so they compare only between sites with like neighbours, and to about 0.03 electron. In our tests an imbalance of under 0.2 electron followed the gradient poorly.", "The remaining notes are on the crystal's structure and ground state.", "The crystal lies 24 meV per atom above another structure of this formula, one from the Materials Project in space group Pbca."]}, "run_times": {"this_property": ["r²SCAN single point with electric field gradients (5 atoms, 9×9×9 k-mesh): 6 s on 4 vCPUs (AMD EPYC).", "r²SCAN single point (5 atoms, 9×9×9 k-mesh): 7 s on 4 vCPUs (AMD EPYC).", "Together these used 52 vCPU-seconds."]}}